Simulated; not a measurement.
{"formula": "Zr5NiSb3", "space_group": "P6_3/mcm", "property": "Bader charges", "method": {"name": "r²SCAN, with Bader's analysis of the density", "program": "our DFT code", "known_error": "In our tests on over 100 crystals, our DFT code's and VASP's mean charges of an element differed by 0.01 e in the median, and by about 0.3 e at most, in perchlorates, where our DFT code's match a calculation with all the electrons."}, "notes": ["Sites are numbered by element in the order of the structure's list, and are given only where an element's atoms differ by 0.05 e or more.", "A Bader charge is not an oxidation state: in a salt it's usually smaller, and in an alloy it also counts how the atoms share the space.", "Our own script averages the atoms' charges, and gives any maximum of the density on a bond between two like atoms of a non-metal or metalloid to those atoms.", "Electrons between the atoms, as in an electride, count as an atom's unless the density has a maximum there.", "The values leave out spin–orbit coupling."], "values": {"mean_charges_e": {"Zr": 1.21, "Ni": -1.35, "Sb": -1.56}, "charges_of_unlike_sites_e": {"Zr1": 0.97, "Zr2": 1.37}, "mean_basin_volumes_Å3": {"Zr": 16.0, "Ni": 18.2, "Sb": 29.2}}, "structure": {"cell": {"a": 8.613, "c": 5.785}, "sites": [["Zr", "4d", "1/3", "2/3", 0], ["Zr", "6g", 0.2553, 0, 0.25], ["Ni", "2b", 0, 0, 0], ["Sb", "6g", 0.6115, 0, 0.25]], "relaxed_in": "r²SCAN", "starting_structure": "a calculated one from the Materials Project"}, "ground_state": {"method": "r²SCAN", "program": "our DFT code", "energy_above_hull_meV_per_atom": 0, "magnetic_order": "none"}, "run_times": {"this_property": ["Our DFT code, r²SCAN single point with Bader charges (18 atoms, 324 k-points): 18 s on 16 vCPUs (AMD EPYC)."]}}